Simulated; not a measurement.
{"material": "amorphous Ge₂₂Se₆₆S₇Te₅", "nominal_atomic_percent": {"Ge": 22.0, "S": 7.0, "Se": 66.0, "Te": 5.0}, "how_its_cells_were_made": "A learned potential (a NEP) cooled 6 melts of about 100 atoms (starting temperature 1200 K) at 0.7 K/ps, under 0.3 GPa, and another, PET-MAD, annealed them. VASP, in r²SCAN+rVV10 without spin, then relaxed each glass's atoms and volume at 0 K. The melts were cooled under a load, which was chosen to bring six trial glasses near their measured densities. So fast a quench leaves more disorder than a real glass has, and the composition may really crystallise or unmix.", "cell": "Number 5 of 6. One cell's values scatter about the glass's.", "atoms_in_the_cell": {"Ge": 22, "S": 7, "Se": 66, "Te": 5}, "structure": {"method": "A learned potential's quench, last relaxed in r²SCAN+rVV10 by our DFT code.", "cubic_cell_side_angstrom": 14.516, "positions_angstrom": {"Ge": [[7.81, 12.17, 9.88], [13.29, 10.2, 6.51], [12.36, 9.53, 0.8], [8.0, 10.92, 2.3], [6.43, 3.5, 0.52], [13.4, 4.2, 11.92], [12.11, 2.27, 2.54], [4.29, 1.41, 10.29], [1.82, 9.28, 10.68], [8.02, 13.76, 3.26], [7.25, 5.88, 12.38], [5.26, 5.31, 3.2], [10.59, 6.2, 10.68], [13.63, 5.06, 8.5], [5.13, 9.87, 9.89], [5.01, 8.93, 2.86], [2.17, 0.73, 12.39], [13.25, 1.48, 9.11], [8.27, 8.95, 11.15], [10.52, 13.46, 9.55], [1.16, 11.72, 4.69], [14.34, 2.29, 0.38]], "S": [[0.17, 5.26, 10.44], [8.12, 11.06, 11.79], [8.05, 6.44, 5.17], [10.24, 9.35, 0.02], [7.53, 8.0, 13.02], [12.02, 8.42, 6.92], [8.01, 4.85, 14.19]], "Se": [[9.47, 11.77, 8.22], [1.97, 7.83, 12.58], [9.27, 8.92, 1.96], [9.31, 0.96, 4.3], [5.78, 0.09, 3.2], [3.26, 8.9, 8.81], [4.57, 10.14, 12.19], [11.01, 4.2, 3.43], [4.18, 4.17, 0.01], [8.16, 11.73, 4.53], [14.25, 11.14, 8.48], [8.54, 14.31, 10.62], [11.29, 5.33, 8.57], [14.08, 13.26, 5.69], [2.87, 12.02, 6.32], [13.52, 9.94, 13.27], [6.93, 3.65, 2.82], [4.96, 5.53, 11.8], [14.16, 6.37, 2.59], [8.78, 12.87, 1.19], [14.04, 9.31, 10.0], [3.78, 0.76, 8.05], [5.74, 10.74, 1.52], [5.25, 9.32, 5.22], [6.31, 7.1, 2.1], [5.3, 4.59, 9.67], [14.47, 2.39, 2.75], [2.71, 8.46, 2.45], [11.38, 0.52, 8.02], [8.0, 5.57, 7.28], [2.63, 11.34, 11.57], [8.48, 5.16, 10.48], [12.31, 7.23, 1.45], [0.49, 4.21, 13.68], [0.38, 6.59, 7.17], [12.08, 12.03, 5.59], [3.14, 4.23, 5.91], [12.42, 11.49, 2.12], [0.27, 9.54, 4.78], [2.51, 2.72, 11.16], [11.48, 0.29, 3.68], [7.12, 1.37, 14.28], [5.01, 5.66, 5.52], [6.6, 2.22, 5.91], [11.99, 2.07, 0.14], [6.35, 2.57, 10.21], [13.95, 2.97, 7.4], [11.09, 13.19, 13.14], [11.61, 5.52, 12.71], [10.99, 8.52, 4.92], [5.95, 0.39, 7.22], [8.49, 3.34, 6.88], [0.52, 14.42, 9.31], [2.36, 5.39, 7.76], [4.86, 11.65, 5.17], [10.55, 8.56, 10.69], [12.34, 2.22, 11.17], [11.88, 12.23, 11.09], [2.09, 12.37, 2.6], [6.91, 8.42, 9.29], [5.61, 12.06, 9.04], [8.69, 8.52, 5.45], [0.36, 13.91, 11.58], [14.13, 7.7, 12.74], [4.28, 14.21, 11.98], [1.62, 0.73, 0.18]], "Te": [[13.11, 13.0, 0.19], [3.1, 4.2, 2.34], [12.99, 5.26, 4.59], [5.27, 14.46, 0.72], [1.86, 10.36, 1.05]]}}, "density": {"method": "The volume that VASP's r²SCAN+rVV10 gave after the learned potential's quench.", "known_error": "It was about 4% under the measured density in 32 chalcogenide glasses and films.", "g_per_cm3": 4.17}, "thermal_conductivity": {"method": "Calculated by the harmonic theory of Allen and Feldman, in r²SCAN+rVV10 without spin, by our plane-wave PAW DFT code. That relaxed the cell's atoms again at its volume, to 0.003 eV/Å, and found its force constants by perturbation theory, at 300 eV and Γ. They were interpolated to 4×4×4 wavevectors, with the long-ranged forces of the Born charges. A mode's diffusivity sums its couplings to the others by the heat flux, and we gave that sum's delta function a Gaussian's standard deviation of 0.39 meV, which is four spacings of the lower half of the modes. The modes have Bose–Einstein statistics, and the structure is frozen at every temperature. Anharmonicity, the long free paths of sound waves, any electrons' heat and a film's interfaces are left out.", "known_error": "It usually reads low, and it failed its check on changes. For about 35 chalcogenide glasses and films at room temperature, it gave a median of about 0.75 of the measured value, and 0.6 to 1.15 for eight in ten. Most bulk selenides read about 0.7, as did Ge₂Sb₂Te₅, the best-measured film, while one laboratory's films and two Te-rich glasses mostly read high. It followed the changes among bulk Ge–Ga–Se glasses, but among like tellurides it did worse than assuming none. Other temperatures are unchecked, and many such glasses soften or crystallise below 600 K.", "at_300_k_w_per_m_k": 0.144, "along_x_y_and_z_at_300_k_w_per_m_k": [0.168, 0.148, 0.116], "by_temperature_w_per_m_k": {"100 K": 0.13, "150 K": 0.138, "200 K": 0.141, "250 K": 0.143, "300 K": 0.144, "400 K": 0.145, "500 K": 0.146, "600 K": 0.146}}, "dielectric_response": {"method": "Perturbation theory in r²SCAN+rVV10 by our DFT code, on one shifted k-point, with the ions' part from the harmonic modes at Γ. One soft mode can dominate that part in a cell.", "known_error": "These weren't checked against measurements, and defect levels in a quenched cell's gap can inflate them. In 99 chalcogenide cells the electronic constant was a median 6% above that of a method in VASP, and the static one 9%.", "electronic_dielectric_constant": 6.42, "static_dielectric_constant": 8.02, "mean_born_charges_e": {"Ge": 2.44, "S": -1.35, "Se": -0.7, "Te": 0.44}}, "run_times": ["r²SCAN+rVV10 relaxation, perturbation theory with a field and Allen–Feldman sums in our DFT code (100 atoms): 1,056 s on 16 vCPUs (AMD EPYC)."]}